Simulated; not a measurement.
{"material": "amorphous Si₄₈N₄₇H₅ at 2.860 g/cm³", "nominal_atomic_percent": {"H": 5.0, "N": 47.0, "Si": 48.0}, "how_its_cells_were_made": "Learned potentials (NEPs) cooled 6 melts of about 104 atoms (starting temperature 4000 K) at 8.8 to 35 K/ps, at the stated density. Of several coolings of each, the amorphous one of lowest energy was annealed by the learned potential PET-MAD. The amorphous ones were 4 from NEP89 and 2 from the NEP fitted to PBEsol. VASP, in r²SCAN+rVV10 without spin, then relaxed each glass's atoms at 0 K. Springs hindered gas molecules from forming while it was hot. The density is an input. So fast a quench leaves far more dangling bonds than a real film has, and the composition may really crystallise or unmix.", "cell": "Number 2 of 6. One cell's values scatter about the glass's.", "atoms_in_the_cell": {"H": 5, "N": 49, "Si": 50}, "structure": {"method": "A learned potential's quench, last relaxed in r²SCAN+rVV10 by our DFT code.", "cubic_cell_side_angstrom": 10.676, "positions_angstrom": {"H": [[3.52, 1.91, 1.97], [8.44, 2.92, 5.65], [3.92, 2.82, 10.35], [3.03, 0.08, 2.7], [8.4, 6.18, 1.27]], "N": [[2.98, 9.58, 0.33], [5.75, 9.87, 0.86], [10.12, 6.72, 5.44], [7.68, 0.07, 2.44], [9.0, 5.48, 9.81], [1.31, 2.0, 3.08], [7.87, 3.23, 0.14], [2.42, 7.47, 5.34], [7.96, 2.93, 2.96], [7.05, 7.82, 2.12], [8.98, 7.57, 7.83], [10.32, 3.84, 4.45], [4.28, 5.44, 2.74], [2.14, 4.17, 1.61], [5.08, 9.87, 9.03], [7.44, 2.71, 8.0], [9.25, 4.8, 7.08], [8.69, 5.69, 3.28], [6.51, 5.01, 1.52], [1.08, 9.72, 4.24], [1.22, 4.69, 6.58], [2.87, 8.75, 7.87], [2.86, 3.7, 4.36], [2.05, 6.84, 0.15], [3.08, 6.0, 7.99], [1.54, 4.17, 9.53], [0.48, 7.12, 2.9], [0.71, 9.78, 1.66], [0.79, 9.38, 9.6], [9.29, 8.69, 3.23], [1.39, 2.01, 5.89], [10.05, 7.73, 0.36], [0.7, 8.94, 6.78], [2.83, 8.17, 2.64], [7.31, 0.78, 5.08], [10.19, 3.75, 1.51], [5.92, 1.96, 1.32], [7.19, 9.62, 7.52], [7.5, 0.66, 9.98], [0.48, 6.53, 8.57], [6.83, 8.82, 4.69], [9.86, 2.76, 9.47], [1.28, 1.55, 0.2], [4.79, 7.33, 0.71], [7.37, 7.9, 10.08], [9.21, 9.48, 5.69], [4.07, 4.99, 10.51], [9.76, 1.0, 4.1], [4.87, 7.78, 6.75]], "Si": [[8.18, 2.21, 9.48], [4.44, 5.24, 8.82], [6.84, 0.5, 0.98], [6.22, 8.25, 0.67], [10.49, 8.36, 1.87], [2.73, 4.85, 3.13], [7.58, 9.93, 5.84], [5.93, 6.52, 7.53], [2.05, 6.97, 3.66], [4.39, 9.42, 7.52], [2.03, 9.71, 2.8], [2.36, 5.04, 0.14], [0.73, 7.61, 9.94], [3.15, 7.31, 6.93], [4.93, 5.63, 1.15], [4.41, 10.34, 10.55], [8.11, 1.31, 3.65], [4.04, 10.44, 5.47], [7.91, 3.76, 6.73], [6.51, 0.1, 8.63], [3.18, 7.94, 0.94], [9.32, 4.06, 3.04], [0.33, 2.17, 4.48], [0.88, 2.45, 9.34], [10.09, 10.01, 4.33], [1.38, 10.4, 0.21], [2.36, 3.51, 5.98], [7.11, 6.15, 2.73], [10.39, 4.98, 5.8], [8.63, 6.87, 0.06], [7.54, 9.1, 3.12], [7.43, 8.06, 8.32], [1.43, 9.74, 8.06], [9.53, 5.99, 8.29], [5.31, 6.02, 4.1], [5.15, 8.29, 4.94], [5.82, 4.71, 6.03], [1.96, 9.17, 5.6], [1.04, 2.78, 1.59], [4.23, 3.42, 7.43], [3.0, 1.98, 3.78], [1.56, 5.27, 8.17], [4.32, 1.83, 0.65], [5.67, 1.55, 5.15], [6.95, 3.31, 1.53], [5.92, 1.92, 7.46], [9.75, 6.96, 3.82], [9.38, 3.97, 10.64], [9.92, 8.14, 6.51], [1.88, 1.31, 7.55]]}}, "density": {"method": "It's an input.", "g_per_cm3": 2.86}, "pressure": {"method": "The static pressure at that density, in r²SCAN+rVV10 by our DFT code.", "known_error": "It was within 1.5 GPa of VASP's in 19 films. It depends on the quench, and isn't a prediction of a deposited film's stress.", "gpa": 2.0}, "thermal_conductivity": {"method": "Calculated by the harmonic theory of Allen and Feldman, in r²SCAN+rVV10 without spin, by our plane-wave PAW DFT code. That relaxed the cell's atoms again at its volume, to 0.003 eV/Å, and found its force constants by perturbation theory, at 500 eV and the k-point (¼, ¼, ¼). They were interpolated to 4×4×4 wavevectors, with the long-ranged forces of the Born charges. A mode's diffusivity sums its couplings to the others by the heat flux, and we gave that sum's delta function a Gaussian's standard deviation of 1.7 meV, which is four spacings of the lower half of the modes. The modes have Bose–Einstein statistics, and the structure is frozen at every temperature. Anharmonicity, the long free paths of sound waves, any electrons' heat and a film's interfaces are left out.", "known_error": "It failed its check, and can read far too low. For 17 films of silicon nitride, silicon and carbon at room temperature, it gave a median 0.7 of the measured value, and 0.4 to 1.0 for eight in ten. It told them apart no better than one constant does. Hydrogenated silicon came out at a third of the measured value, and a bulk diamond-like carbon at under a tenth. Three carbon films read 0.8 to 1.5 at room temperature, and 0.4 to 0.9 at 100 K.", "cautions": ["Some of these results are doubtful; see the notes after them."], "at_300_k_w_per_m_k": 1.21, "along_x_y_and_z_at_300_k_w_per_m_k": [1.12, 1.19, 1.33], "by_temperature_w_per_m_k": {"100 K": 0.46, "150 K": 0.738, "200 K": 0.946, "250 K": 1.1, "300 K": 1.21, "400 K": 1.36, "500 K": 1.45, "600 K": 1.5}, "notes_on_the_results": {"cautions": ["In this cell, halving or doubling the Gaussian changes the value at 100 K by 13%."]}}, "dielectric_response": {"method": "Perturbation theory in r²SCAN+rVV10 by our DFT code, on a shifted 2×2×2 mesh, with the ions' part from the harmonic modes at Γ. One soft mode can dominate that part in a cell.", "known_error": "These weren't checked against measurements, and defect levels in a quenched cell's gap can inflate them. In 16 cells the electronic constant was a median 7% above that of a method in VASP, and the static one 11%.", "electronic_dielectric_constant": 5.96, "static_dielectric_constant": 10.3, "mean_born_charges_e": {"H": -0.48, "N": -2.72, "Si": 2.71}}, "run_times": ["r²SCAN+rVV10 relaxation, perturbation theory with a field and Allen–Feldman sums in our DFT code (104 atoms): 731 s on 16 vCPUs (AMD EPYC)."]}